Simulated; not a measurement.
{"formula": "Si3N4", "space_group": "Fd-3m", "property": "relaxed structure and ground state", "method": {"name": "BLYP", "program": "dft", "in_general": "The crystal is relaxed with density functional theory in a plane-wave PAW code, using BLYP, a GGA functional, with spin. DFT starts from a learned potential's guess (PET-MAD or PET-OMat) where that lies near the starting structure, and from the starting structure too where the guess goes far. A few collinear magnetic orders are tried wherever a moment survives, and the relaxation keeps the starting symmetry unless such an order lowers it. All this is at 0 K, for perfectly ordered crystals, without zero-point energy, spin–orbit coupling, a Hubbard U or long-range dispersion forces."}, "values": {"volume_Å3_per_atom": 8.61, "density_g_per_cm3": 3.87, "formation_energy_eV_per_atom": -0.712, "band_gap_eV": 3.47, "least_direct_gap_eV": 3.52, "magnetic_order": "none"}, "structure": {"origin_choice": 2, "cell": {"a": 7.841}, "sites": [["Si", "8a", 0.125, 0.125, 0.125], ["Si", "16d", 0.5, 0.5, 0.5], ["N", "32e", 0.2576, 0.2576, 0.2576]], "relaxed_in": "BLYP", "starting_structure": "a calculated one from the Open Quantum Materials Database", "before_relaxation": {"space_group": "Fd-3m", "origin_choice": 2, "cell": {"a": 7.747}, "sites": [["Si", "8a", 0.125, 0.125, 0.125], ["Si", "16d", 0.5, 0.5, 0.5], ["N", "32e", 0.2574, 0.2574, 0.2574]]}}, "notes_on_the_results": {"notes": ["Relaxed Si₃N₄: space group Fd-3m, 14 atoms in the primitive cell, 8.61 Å³ per atom, 3.87 g/cm³", "Neighbours: Si1 has 4 N at 1.80 Å [SiN₄ tetrahedron]. Si2 has 6 N at 1.90 Å [SiN₆ octahedron, angles 86 to 94°]. N has 4 Si (1 at 1.80 and 3 at 1.90 Å). The shortest Si–Si distance is 2.77 Å.", "Formation energy: −0.712 eV per atom, from Si (space group Fd-3m) and N₂ molecules.", "Magnetism: no moments survive from a start with parallel spins.", "Band gap (BLYP): 3.47 eV, indirect, from a point near k = (0.33, 0.33, 0) to Γ. The least direct gap is 3.52 eV, at Γ. Here k is in the reciprocal axes of the conventional cell."]}, "run_times": {"this_calculation": ["BLYP single point, 2 runs (14 atoms): 3 s (5×5×5 k-mesh, spin-polarised) and 3 s (7×7×7 k-mesh) on 4 vCPUs (AMD EPYC).", "BLYP relaxation (14 atoms, 5×5×5 k-mesh, 6 steps): 7 s on 4 vCPUs (AMD EPYC).", "BLYP single point with band energies, 2 runs (14 atoms, 4×4×4 k-mesh): 4 s (bands at 33 k-points) and 4 s (bands at 11 k-points) on 4 vCPUs (AMD EPYC).", "Together these used 84 vCPU-seconds."]}}